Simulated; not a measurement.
{"formula": "Y3MgSc3Se8", "space_group": "R-3m", "property": "optical response and colour of a metal", "method": {"name": "r²SCAN", "program": "dft", "known_error": "In our tests on 21 metals, its reflectance near 633 nm missed the measured one by 4 percentage points in the median, but by 19 to 28 in copper, TiN and AuAl₂, and in an earlier test by 38 in VN."}, "notes": ["The spectrum is that of independent particles, without local fields or spin–orbit coupling. The free electrons' damping isn't calculated, but taken as 0.1 eV. The transitions between bands are smeared by 0.1 eV, and their lifetimes, which would smooth peaks and dips, are left out.", "A reflectance is a flat surface's at normal incidence, and the colour is that of its mirror reflection in daylight. They and ε are means over polarisations. The film is free-standing and has that mean ε, and the sunlight is AM1.5G. The sphere is far smaller than the wavelength, and a value for a range is a mean over photon energy. The dip is the lowest clear local minimum from 390 to 750 nm, and its place is only rough.", "The lowest plasmon is taken as the first energy at which ε₁ rises through zero with an ε₂ under 2, or under 5 if that zero is sharp. The strongest peak of energy loss can lie far higher. Over 8 eV ε₁ often grazes zero, so the plasmon can be many eV wide, and another zero could have counted. Its energy hasn't been tested against measurement."], "values": {"unscreened_plasma_energy_of_free_electrons_eV": 3.96, "least_unscreened_plasma_energy_over_polarisations_eV": 3.79, "polarisation_of_plasmon_and_onset": "none, as they are those of the mean ε", "lowest_plasmon_eV": 17.57, "interband_onset_eV": null, "reflectance_percent": {"450 nm": 15, "550 nm": 6, "633 nm": 13, "650 nm": 16}, "permittivity_at_633_nm": {"ε1": 0.61, "ε2": 1.8}, "dip_in_reflectance": {"wavelength_nm": 570, "reflectance_percent": 6}, "interband_ε2": {"0.5 eV": 6.9, "0.75 eV": 2.3, "1 eV": 2.9, "1.25 eV": 4.3, "1.5 eV": 2.9, "2 eV": 1.5, "3 eV": 0.35, "5 eV": 8.7}, "colour_CIELAB": {"L*": 34, "a*": 17, "b*": -18, "C*": 25}, "sunlight_absorbed_by_an_opaque_piece_percent": 60, "daylight_through_a_10_nm_film_percent": 88, "width_of_hyperbolic_range_eV": 0.0, "absorption_of_a_small_sphere_in_water_um2_per_um3": {"400 to 700 nm": 8.0, "700 to 1350 nm": 28}, "mean_interband_ε2_from_800_to_2500_nm": 3.4}, "structure": {"cell": {"a": 7.879, "c": 19.471}, "sites": [["Y", "9d", 0.5, 0, 0.5], ["Mg", "3a", 0, 0, 0], ["Sc", "9e", 0.5, 0, 0], ["Se", "6c", 0, 0, 0.255], ["Se", "18h", 0.166, 0.834, 0.5879]], "relaxed_in": "r²SCAN", "starting_structure": "a calculated one from the Alexandria database"}, "ground_state": {"method": "r²SCAN", "program": "dft", "energy_above_hull_meV_per_atom": 24, "magnetic_order": "none"}, "notes_on_the_results": {"notes": ["The free electrons' plasma energy is 3.96 eV (4.0 across c and 3.8 along c). The mean ε₁ first rises through zero at 1.84 eV, but with an ε₂ of 2.2 that is too damped to count as a plasmon. With such a loss a zero counts only if its width is under a fifth of its energy, and this one's width is 0.75 eV. The lowest zero that is sharp, or has little loss, is the plasmon at 17.57 eV.", "Up to 8 eV, the mean ε₂ of the transitions between bands has local peaks of 4.3 at 1.3 eV and 8.8 at 5.0 eV. It is already over 1 at 0.3 eV, the lowest energy that is looked at, so no onset is given. But it falls under 1 higher up. Counting only energies below 5 eV, it stays there longest from 2.18 eV, and that stretch ends at 3.19 eV. A clear window, in which it stays under 1 just above the plasmon, is looked for only where the plasmon lies under 5 eV.", "At 633 nm, depending on the polarisation, it reflects 12% across c and 16% along c, a contrast of 4 points.", "Between 0.5 and 5 eV, a small sphere of it in water absorbs with its most prominent peak at 1.55 eV, where its cross-section for each volume is 49 μm² per μm³ and ε is −2.8 + 3.2i for the polarisation that absorbs most. The sphere's plasmon needs ε₁ near −3.5 and a small ε₂.", "From 7.45 eV to 7.79 eV, ε₁ is negative for one polarisation and positive for another, and that is the widest of several such stretches. But to count as hyperbolic it has to be larger in size than ε₂ in both, and no such range is 0.05 eV wide. Within that stretch it comes nearest at 7.51 eV, where ε is 0.24 + 6.6i across c and −0.27 + 7.5i along c."]}, "run_times": {"this_property": ["r²SCAN single point with independent-particle optics (15 atoms, 6×6×6 k-mesh, 231 bands, k·p interpolation between the k-points): 3.0 min on 4 vCPUs (AMD EPYC)."]}}